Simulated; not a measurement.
{"formula": "NiSiF6", "space_group": "R-3", "property": "orbital make-up of the electronic states", "method": {"name": "r²SCAN+U (U = 2.4 eV on Ni), with Löwdin's projections of the states", "program": "our DFT code", "known_error": "In our tests on eleven compounds of Cr to Ni, VASP's U, which acts on other orbitals than our DFT code's, gave the d states 1 to 9 points more of the valence edge, in one made the lowest empty state another band's, and moved the d states' centre up by up to 0.4 eV and the anion's p down by up to 0.6 in the five where those were compared, while another choice of orbitals often changes a share by 10 to 60% of itself."}, "notes": ["Our DFT code projects the states on free atoms' orbitals, made orthogonal by Löwdin's method, and our own script averages over energy, so counts and shares are approximate.", "A shell's centre is the mean energy of the middle 80% of its filled states, over all its element's atoms, and its marks are the means around their 10% and 90% points. Its count includes its share of the bonds, so a formally empty shell has one too.", "What a shell has below the lowest energy that is counted, as in the 2s bands of N, O and F, is left out, so its count can be short.", "Energies are from the valence-band top, and states are counted down to −12 eV. A shell may have gaps between its marks, so its centre is a mean and needn't be a level. Weight in a distant band can pull a mark far out, and the centre too.", "The U lowers the filled states of the shell that it acts on and raises the empty ones, so these figures depend on its size.", "The shares of the highest filled and the lowest empty state are means over any states that are degenerate with them. Those within 0.3 eV can differ, since a flatter band nearby can outweigh that state.", "The rest of the states lies in shells that aren't named, such as most elements' outer s, or in no orbital, as between the atoms. Most metals' empty p shells aren't projected on, so their neighbours' counts and shares take in part of that weight.", "The remaining notes are on the crystal's structure and ground state.", "In our tests on five chlorides and bromides, the gap in r²SCAN with a U was up to 1.5 eV too narrow. We have tested no fluoride, whose gap may be several eV too narrow.", "r²SCAN+U can choose the wrong magnetic order, or give one to a crystal that really has none."], "caution": "The crystal's structure or ground state is in some doubt; see the notes after the results.", "structure": {"cell": {"a": 4.828, "c": 12.817}, "sites": [["Ni", "3a", 0, 0, 0], ["Si", "3b", 0, 0, 0.5], ["F", "18f", 0.0329, 0.397, 0.2428]], "relaxed_in": "r²SCAN+U (U = 2.4 eV on Ni)", "starting_structure": "a calculated one from the Alexandria database"}, "values": {"filled_shells": {"Ni 3d": {"electrons_per_atom": 8.1, "centre_eV": -1.48, "lower_mark_eV": -4.5, "upper_mark_eV": -0.2}, "Si 3p": {"electrons_per_atom": 0.6, "centre_eV": -5.4, "lower_mark_eV": -6.1, "upper_mark_eV": -2.9}, "F 2p": {"electrons_per_atom": 5.7, "centre_eV": -3.13, "lower_mark_eV": -6.0, "upper_mark_eV": -1.2}}, "shares_within_0.3_eV_of_the_valence_band_top_percent": {"Ni 3d": 72, "F 2p": 27}, "shares_within_0.3_eV_of_the_conduction_band_bottom_percent": {"Ni 3d": 91, "F 2p": 7, "the rest": 3}, "shares_of_the_highest_filled_state_percent": {"Ni 3d": 63, "F 2p": 37}, "shares_of_the_lowest_empty_state_percent": {"Ni 3d": 90, "F 2p": 5, "the rest": 5}, "other_spins_edge_below_the_valence_band_top_eV": 0.38, "other_spins_edge_above_the_conduction_band_bottom_eV": 1.77, "top_and_bottom_have_opposite_spins": false}, "ground_state": {"method": "r²SCAN+U", "program": "our DFT code", "energy_above_hull_meV_per_atom": 0, "magnetic_order": "ferromagnetic", "kind_of_order_is_decided_in_this_method": false}, "notes_on_the_results": {"notes": ["The remaining notes are on the crystal's structure and ground state.", "The magnetic order is undecided, since the lowest states are too close to rank with confidence.", "The gap depends on the order: in r²SCAN+U and on the same k-points, another state, with opposed spins and no net moment, has a gap that is 0.18 eV wider."]}, "run_times": {"this_property": ["Our DFT code, r²SCAN+U single point with density of states (8 atoms, 7×7×7 k-mesh, 14×14×14 k-mesh for the density of states, spin-polarised): 21 s on 16 vCPUs (AMD EPYC)."]}}